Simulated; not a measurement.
{"formula": "Cu2GeSe3", "space_group": "Cc", "property": "point defect", "of": {"defect": "interstitial Ge"}, "method": {"name": "HSE06 supercell at one k-point, with the atoms held where r²SCAN left them after a search in PBEsol, and corrected for its size", "program": "VASP 6.6.1, with our DFT code for the band gap and the permittivities, and pydefect 0.10.1 for the correction", "known_error": "This sort of defect wasn't checked systematically, but donors' levels deeper than 0.1 eV were 0.3 eV from measured ones on average, and anion vacancies' 0.5 eV; those tests had no host whose gap r²SCAN closes."}, "notes": ["Charges from +4 to 0 were calculated, in a supercell of 48 atoms whose images lie 10.4 Å apart. There, at one mean-value k-point, away from Γ, VASP relaxed 18 defect structures with PBEsol, and then, with r²SCAN, the best at each charge that the defect held. A relaxation stops, often at its first step in the second functional, once it is predicted to gain under 4 meV more in the first or 8 meV in the second, and that gain is counted. One that runs out of steps may have up to 50 meV left. The size correction (after Kumagai and Oba) uses a static permittivity of 14.4 to 19.3 by axis, from our DFT code's perturbation theory with r²SCAN. That functional gives this crystal a direct gap of only 0.12 eV, so the permittivity is a rough one, from a coarse k-mesh that avoids the points of high symmetry.", "Only its likeliest places were calculated, so a lower one may have been missed. Only the nearest neighbours are listed, so longer bonds may be left out.", "The remaining notes are on the crystal's structure and ground state.", "r²SCAN puts Cu's and Ag's filled d levels too high, so such a compound's gap is typically 0.6 to 1.1 eV too narrow, and can close."], "caution": "Some of these results are doubtful; see the notes after them.", "structure": {"cell": {"a": 6.784, "b": 11.822, "c": 6.826, "beta": 109.16}, "sites": [["Cu", "4a", 0, 0.0842, 0], ["Cu", "4a", 0.0117, 0.2521, 0.5025], ["Ge", "4a", 0.0228, 0.4129, 0.0196], ["Se", "4a", 0.3798, 0.0847, 0.1314], ["Se", "4a", 0.3851, 0.2498, 0.6321], ["Se", "4a", 0.3931, 0.4151, 0.1281]], "relaxed_in": "r²SCAN", "starting_structure": "a measured one from the Crystallography Open Database"}, "values": {"host_band_gap_eV": 0.46}, "ground_state": {"method": "r²SCAN", "program": "our DFT code", "energy_above_hull_meV_per_atom": 12, "magnetic_order": "none"}, "notes_on_the_results": {"notes": ["VASP then ran HSE06 on three of the defect's structures and on the perfect cell, with the atoms held. Those are the states that were stable in r²SCAN or might become so, and the hybrid hasn't tested any other charge. The valence-band top is the perfect cell's highest level, moved by r²SCAN's step from its k-point to the true top, and the gap of 0.5 eV is HSE06's by our DFT code.", "As the Fermi level rises through the gap, the defect's charge seems to go from +2 to 0. (+2/0) isn't settled: at a charge of +1, not every starting structure settled in the search for a distortion that traps its electron. Whatever that state's energy, the charges +2 and 0 cross 0.41 eV above the valence-band top and 0.05 eV below the conduction-band bottom. The charge of 0 may not be stable at all, since the state at a charge of +1 may lie lower. No negative state was found to be stable in the gap.", "Counting from the valence-band top, the study from r²SCAN's energies, in the same gap, has (+2/+1) not settled; (+1/0) not settled. Not all of that study's levels are settled.", "At a charge of +2, it has 3 Cu at 2.44 Å, 3 Se at 2.72 to 2.81 Å and 1 Ge at 2.82 Å. At a charge of 0, it has 3 Cu at 2.49 to 2.58 Å, 1 Ge at 2.65 Å and 4 Se at 2.75 to 3.01 Å, and one Se atom has moved 0.7 Å off its site.", "In HSE06 some of the charge is in a band at a charge of +1, so that state is left out.", "No run was made at a negative charge, since the search stops where PBEsol shows no level of the defect's own for more electrons, so such a state isn't ruled out. Not every starting structure settled in the search for a distortion that traps an electron at a charge of +2, so a lower state at a charge of +1 may have been missed.", "These further numbers aren't settled. A state at a charge of +1 isn't counted, since some of the charge is in a band. If it is counted, then by HSE06's own states, at +2, +1 and 0, (+2/+1) lies 0.32 eV inside the conduction band. The energy of so spread a hole depends on the cell. At its one k-point, the perfect crystal's highest filled level lies 0.04 eV below the valence-band top, and the hole gains up to 0.13 eV by exchange with itself."]}, "run_times": {"this_property": ["Our DFT code, r²SCAN single point (12 atoms, 36 k-points): 11 s on 4 vCPUs (Intel Xeon 6975P-C).", "Our DFT code, HSE06 single point with band energies, 2 runs (12 atoms, 4×4×4 k-mesh): 3.0 min (bands at 4 k-points) and 3.8 min (bands at 5 k-points) on 16 vCPUs (AMD EPYC).", "Our DFT code, HSE06 single point (12 atoms, 4×4×4 k-mesh): 2.2 min on 16 vCPUs (AMD EPYC).", "Our DFT code, r²SCAN single point with band energies (12 atoms, 80 k-points, bands at 4 k-points): 23 s on 4 vCPUs (AMD EPYC).", "Our DFT code, r²SCAN DFPT permittivity and Born charges with their ground state (12 atoms, 36 k-points): 4.6 min on 16 vCPUs (AMD EPYC).", "Our DFT code, r²SCAN DFPT Γ-point phonons with their ground state (12 atoms, 36 k-points): 34 min on 16 vCPUs (AMD EPYC).", "pydefect, finite-size charge corrections, 16 runs: 2 to 3 s each on 4 vCPUs, summing to 38 s.", "Its runs, timed or not, include those on the perfect crystal, and the semilocal search for the defect's structures."]}}